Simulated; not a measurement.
{"formula": "Er5Si3", "space_group": "P6_3/mcm", "property": "phonon-limited electrical resistivity", "method": {"name": "Harmonic phonons and their coupling to the electrons by linear response in r²SCAN, without spin–orbit coupling, and then the Boltzmann equation, whose result our own script scales to the converged plasma energy", "program": "our DFT code", "known_error": "In our tests it gave 0.35 to 1.6 times the measured resistivities of 37 compounds, and typically 0.85 times, but no crystal in those tests has 4f moments."}, "notes": ["The mesh of phonons stands for a supercell 13 Å wide. The electrons' smearing of 0.4 eV, with which the phonons were calculated, can hide a weak charge-density wave. For the sums over the Fermi surface, the phonons and their coupling were interpolated onto a much denser mesh.", "The resistivity that is given without an axis is the inverse of the conductivity's mean over directions, the mean free path is a mean too, and the plasma energy a root mean square.", "The mean free path isn't scaled to the converged plasma energy, and its convergence with the mesh for the Fermi surface wasn't checked. With an eighth of the points on the mesh for the Fermi surface, the resistivity comes out within 1%, and the wire's differs by under 1%. The full mesh's density of states is within 3% of the converged one. The phonons' own mesh wasn't refined.", "The 4f moments of Er, which would scatter the carriers too, are left out.", "In our tests on 20 superconductors, λ in r²SCAN was typically 1.5 times the value inferred from experiment.", "The remaining notes are on the crystal's structure and ground state.", "Er is calculated as trivalent, with its 4f electrons held in the core, so their moment and levels are left out. Its PAW file is pslibrary's, regenerated with an added f projector that was set by agreement with VASP."], "structure": {"cell": {"a": 8.33, "c": 6.264}, "sites": [["Er", "4d", "1/3", "2/3", 0], ["Er", "6g", 0.2427, 0, 0.25], ["Si", "6g", 0.6059, 0, 0.25]], "relaxed_in": "r²SCAN", "starting_structure": "a calculated one from the Materials Project"}, "values": {"resistivity_300K_microohm_cm": 110, "resistivity_by_axis_300K_microohm_cm": {"a": 110, "c": 120}, "resistivity_rise_300K_percent_per_K": 0.35, "resistivity_77K_microohm_cm": 21, "resistivity_of_8nm_wire_along_best_of_three_axes_300K_microohm_cm": 150, "current_weighted_mean_free_path_300K_nm": 3.9, "drude_lifetime_300K_fs": 12, "electronic_thermal_conductivity_by_wiedemann_franz_300K_W_per_m_K": 6.7, "plasma_energy_eV": 1.9, "plasma_energy_by_axis_eV": {"a": 1.9, "c": 2.0}, "root_mean_square_fermi_speed_1e6_m_per_s": 0.27, "states_of_both_spins_at_fermi_level_per_eV_per_atom": 0.47, "electron_phonon_coupling_lambda": 0.3, "transport_electron_phonon_coupling": 0.37, "phonon_energy_below_which_half_of_the_transport_coupling_lies_meV": 10, "phonon_energy_below_which_half_of_the_resistivity_at_77K_lies_meV": 8.1}, "ground_state": {"method": "r²SCAN", "program": "our DFT code", "energy_above_hull_meV_per_atom": 0, "magnetic_order_without_4f_moments": "none"}, "notes_on_the_results": {"notes": ["In μΩ cm, the resistivity is 1207 times the transport coupling, λ_tr, over the square of the plasma energy in eV, times 0.97 for how fully 300 K excites the phonons, and times 0.94 for the rest: the current favours the states that scatter least, and the bands change within kT of the Fermi level. The rise with temperature and the value at 77 K are by Ziman's formula, which at 77 K lay 10 to 80% above the full Boltzmann equation in our tests.", "The wire is a square one along c, the best of three directions at right angles, whose walls scatter every electron diffusely. Wires in other directions may differ: in our two tests on cubic metals, they gave up to 7% more in NiAl, and about twice as much in ReO₃."]}, "run_times": {"this_property": ["Our DFT code, r²SCAN single point, 2 runs (16 atoms): 8 s (36 k-points) and 62 s (288 k-points) on 4 vCPUs.", "Our DFT code, r²SCAN relaxation (16 atoms, 150 k-points, 2 steps): 25 s on 4 vCPUs (Intel Xeon 6975P-C).", "Our DFT code, r²SCAN DFPT electron–phonon coupling with its ground state, Boltzmann resistivity and Eliashberg equations (16 atoms, 6×6×6 k-mesh, 2×2×2 q-mesh, 14×14×14 fine k- and q-mesh): 31 min on 60 vCPUs (Intel Xeon).", "Together these used 31 vCPU-hours."]}}